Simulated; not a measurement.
{"formula": "LiY2Si2", "space_group": "P4/mbm", "property": "Bader charges", "method": {"name": "r²SCAN, with Bader's analysis of the density", "program": "our DFT code", "known_error": "In our tests on over 100 crystals, our DFT code's and VASP's mean charges of an element differed by 0.01 e in the median, and by about 0.3 e at most, in perchlorates, where our DFT code's match a calculation with all the electrons."}, "notes": ["A Bader charge is not an oxidation state: in a salt it's usually smaller, and in an alloy it also counts how the atoms share the space.", "Our own script averages the atoms' charges, and gives any maximum of the density on a bond between two like atoms of a non-metal or metalloid to those atoms.", "Electrons between the atoms, as in an electride, count as an atom's unless the density has a maximum there."], "caution": "The crystal's structure or ground state is in some doubt; see the notes after the results.", "structure": {"cell": {"a": 7.215, "c": 4.147}, "sites": [["Li", "2a", 0, 0, 0], ["Y", "4h", 0.1787, 0.6787, 0.5], ["Si", "4g", 0.3825, 0.8825, 0]], "relaxed_in": "r²SCAN", "starting_structure": "a calculated one from the Materials Project"}, "values": {"mean_charges_e": {"Li": 0.85, "Y": 1.47, "Si": -1.89}, "mean_basin_volumes_Å3": {"Li": 3.9, "Y": 19.0, "Si": 33.0}}, "ground_state": {"method": "r²SCAN", "program": "our DFT code", "energy_above_hull_meV_per_atom": 53, "magnetic_order": "ferromagnetic"}, "notes_on_the_results": {"notes": ["The remaining notes are on the crystal's structure and ground state.", "DFT often gives a metal weak moments that the real one lacks, so this one's may not be real."]}, "run_times": {"this_property": ["Our DFT code, r²SCAN single point with Bader charges, 2 runs (10 atoms, 400 k-points, spin-polarised): 19 to 23 s each on 16 vCPUs (AMD EPYC)."]}}